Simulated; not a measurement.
{"formula": "Sc2Ru2Si2C", "space_group": "C2/m", "property": "Bader charges", "method": {"name": "r²SCAN, with Bader's analysis of the density", "program": "our DFT code", "known_error": "In our tests on over 100 crystals, our DFT code's and VASP's mean charges of an element differed by 0.01 e in the median, and by about 0.3 e at most, in perchlorates, where our DFT code's match a calculation with all the electrons."}, "notes": ["A Bader charge is not an oxidation state: in a salt it's usually smaller, and in an alloy it also counts how the atoms share the space.", "Our own script averages the atoms' charges, and gives any maximum of the density on a bond between two like atoms of a non-metal or metalloid to those atoms.", "Electrons between the atoms, as in an electride, count as an atom's unless the density has a maximum there."], "structure": {"cell": {"a": 10.557, "b": 3.902, "c": 6.544, "beta": 127.9}, "sites": [["Sc", "4i", 0.4371, 0, 0.167], ["Ru", "4i", 0.2079, 0, 0.3073], ["Si", "4i", 0.1462, 0, 0.6077], ["C", "2a", 0, 0, 0]], "relaxed_in": "r²SCAN", "starting_structure": "a calculated one from the Alexandria database"}, "values": {"mean_charges_e": {"Sc": 1.64, "Ru": -0.9, "Si": -0.11, "C": -1.25}, "mean_basin_volumes_Å3": {"Sc": 11.1, "Ru": 19.4, "Si": 16.5, "C": 12.4}}, "ground_state": {"method": "r²SCAN", "program": "our DFT code", "energy_above_hull_meV_per_atom": 71, "magnetic_order": "none"}, "run_times": {"this_property": ["Our DFT code, r²SCAN single point with Bader charges (7 atoms, 864 k-points): 10 s on 16 vCPUs (AMD EPYC)."]}}